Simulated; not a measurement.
{"formula": "C6H20N3O8P", "space_group": "P2_1", "property": "Bader charges", "method": {"name": "r²SCAN+rVV10, with Bader's analysis of the density", "program": "our DFT code", "known_error": "In our tests on over 100 crystals, our DFT code's and VASP's mean charges of an element differed by 0.01 e in the median, and by about 0.3 e at most, in perchlorates, where our DFT code's match a calculation with all the electrons."}, "notes": ["Sites are numbered by element in the order of the structure's list, and are given only where an element's atoms differ by 0.05 e or more.", "A Bader charge is not an oxidation state: in a salt it's usually smaller, and in an alloy it also counts how the atoms share the space.", "Our own script averages the atoms' charges, and gives any maximum of the density on a bond between two like atoms of a non-metal or metalloid to those atoms.", "The remaining notes are on the crystal's structure and ground state.", "In a crystal of molecules, the gap in r²SCAN+rVV10 was typically 35 to 45% narrower than by G₀W₀ in our tests."], "values": {"mean_charges_e": {"C": 0.47, "H": 0.42, "P": 3.86, "O": -1.39, "N": -1.31}, "charges_of_unlike_sites_e": {"C1": 0.39, "C2": 0.43, "C3": 0.04, "C4": 0.34, "C5": 1.12, "C6": 0.48, "H1": 0.07, "H2": 0.06, "H3": 0.64, "H4": 0.14, "H5": 0.58, "H6": 0.62, "H7": 0.04, "H8": 0.06, "H9": 0.57, "H10": 0.53, "H11": 0.51, "H12": 0.18, "H13": 0.06, "H14": 0.51, "H15": 0.64, "H16": 0.64, "H17": 0.62, "H18": 0.62, "H19": 0.64, "H20": 0.63, "O1": -1.54, "O2": -1.26, "O3": -1.38, "O4": -1.55, "O5": -1.29, "O6": -1.54, "O7": -1.27, "O8": -1.27, "N1": -1.38, "N2": -1.36, "N3": -1.2}, "mean_basin_volumes_Å3": {"C": 8.5, "H": 3.3, "P": 2.8, "O": 17.8, "N": 14.4}}, "structure": {"cell": {"a": 9.177, "b": 7.524, "c": 9.277, "beta": 104.66}, "sites": [["C", "2a", 0.0142, 0, 0.4259], ["C", "2a", 0.0485, 0.0084, 0.291], ["C", "2a", 0.041, 0.4769, 0.864], ["C", "2a", 0.2098, 0.4689, 0.8778], ["C", "2a", 0.2522, 0.0777, 0.4671], ["C", "2a", 0.2774, 0.6424, 0.8429], ["H", "2a", 0.0041, 0.3516, 0.9037], ["H", "2a", 0.0175, 0.5821, 0.9365], ["H", "2a", 0.0537, 0.56, 0.2215], ["H", "2a", 0.0903, 0.4717, 0.5457], ["H", "2a", 0.1498, 0.0465, 0.6497], ["H", "2a", 0.2129, 0.5609, 0.3387], ["H", "2a", 0.2178, 0.69, 0.7322], ["H", "2a", 0.2348, 0.3659, 0.8045], ["H", "2a", 0.2554, 0.0681, 0.2384], ["H", "2a", 0.2399, 0.4864, 0.1103], ["H", "2a", 0.2815, 0.2823, 0.0514], ["H", "2a", 0.3654, 0.1171, 0.5222], ["H", "2a", 0.3962, 0.6227, 0.8452], ["H", "2a", 0.401, 0.4503, 0.0594], ["H", "2a", 0.3881, 0.4421, 0.6034], ["H", "2a", 0.402, 0.6389, 0.557], ["H", "2a", 0.4321, 0.8641, 0.1968], ["H", "2a", 0.4416, 0.3969, 0.4062], ["H", "2a", 0.4644, 0.195, 0.7875], ["H", "2a", 0.4704, 0.8728, 0.7171], ["P", "2a", 0.2815, 0.9757, 0.923], ["O", "2a", 0.1381, 0.0394, 0.8138], ["O", "2a", 0.1613, 0.5857, 0.2356], ["O", "2a", 0.2656, 0.7669, 0.9553], ["O", "2a", 0.3089, 0.0566, 0.0773], ["O", "2a", 0.3494, 0.5266, 0.5213], ["O", "2a", 0.4156, 0.9961, 0.8543], ["O", "2a", 0.4879, 0.2999, 0.7341], ["O", "2a", 0.4838, 0.3073, 0.3517], ["N", "2a", 0.1426, 0.0437, 0.5331], ["N", "2a", 0.1975, 0.0575, 0.3208], ["N", "2a", 0.2866, 0.4187, 0.0334]], "relaxed_in": "r²SCAN+rVV10", "starting_structure": "a measured one from the Crystallography Open Database"}, "ground_state": {"method": "r²SCAN+rVV10", "program": "our DFT code", "energy_above_hull_meV_per_atom": 103, "magnetic_order": "none"}, "run_times": {"this_property": ["Our DFT code, r²SCAN+rVV10 single point with Bader charges (76 atoms, 64 k-points): 46 s on 16 vCPUs (AMD EPYC)."]}}